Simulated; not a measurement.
{"formula": "CsRbTcO4", "space_group": "P2_1/m", "property": "magnetic ordering temperature, exchange couplings and magnons", "method": {"name": "r²SCAN fit to collinear orders' energies, with a classical Monte Carlo", "program": "The DFT code and UppASD 6.0.2", "known_error": "On insulators in our tests, it came within a quarter of the measured ordering temperature for 8 of 17, and was mostly too high."}, "notes": ["These values belong to the calculated collinear order, which may well not be the real one, and another order would have others.", "The couplings are from the energies of collinear orders, with the relaxed crystal held. 17 runs were made, in cells of up to 28 atoms. The k-meshes have 36 to 72 points.", "The model leaves out anisotropy, which can hold a collinear order against a small gain.", "The Curie–Weiss temperature is much rougher than an ordering temperature, and can have the wrong sign where couplings compete.", "A coupling's neighbours are the number of such pairs that an atom of its first site has, on average.", "With the same couplings, quantum spins S would have mean-field and Curie–Weiss temperatures (S + 1)/S times as large as these classical ones.", "The remaining notes are on the crystal's structure and ground state.", "r²SCAN can choose the wrong magnetic order, or give one to a crystal that really has none."], "caution": "Some of these results are doubtful; see the notes after them.", "values": {"neel_temperature_K": null, "mean_field_temperature_K": null, "curie_weiss_temperature_K": -2.0, "model_keeps_the_order": false, "magnon_bandwidth_meV": null, "mean_spins_with_what_they_induce_μB": {"Tc": 1.0}, "chief_couplings": [{"pair": "Tc–Tc", "distance_Å": 5.23, "neighbours": 2, "spins": "half opposed", "J_meV": 0.12}, {"pair": "Tc–Tc", "distance_Å": 5.5, "neighbours": 2, "spins": "half opposed", "J_meV": 0.31}, {"pair": "Tc–Tc", "distance_Å": 5.88, "neighbours": 2, "spins": "opposed", "J_meV": -0.25}, {"pair": "Tc–Tc", "distance_Å": 6.09, "neighbours": 2, "spins": "half opposed", "J_meV": -0.1}, {"pair": "Tc–Tc", "distance_Å": 6.32, "neighbours": 2, "spins": "opposed", "J_meV": -0.38}, {"pair": "Tc–Tc", "distance_Å": 7.85, "neighbours": 2, "spins": "half opposed", "J_meV": 0.05}]}, "structure": {"cell": {"a": 5.878, "b": 6.316, "c": 8.353, "beta": 106.58}, "sites": [["Cs", "2e", 0.1492, 0.25, 0.1218], ["Rb", "2e", 0.7971, 0.25, 0.4876], ["Tc", "2e", 0.3962, 0.25, 0.7398], ["O", "2e", 0.318, 0.25, 0.516], ["O", "2e", 0.7082, 0.25, 0.8043], ["O", "4f", 0.2594, 0.0268, 0.7999]], "relaxed_in": "r²SCAN", "starting_structure": "a calculated one from the Alexandria database"}, "ground_state": {"method": "r²SCAN", "program": "dft", "energy_above_hull_meV_per_atom": 25, "magnetic_order": "antiferromagnetic", "kind_of_order_is_decided_in_this_method": false}, "notes_on_the_results": {"notes": ["They are fitted to E = −Σ J e·e over pairs of unit vectors, so a positive J favours parallel spins. There are 7 couplings, out to 8.4 Å, which take in those of longer bonds. Of the couplings, 1 is too small to tell from none, and taken as none. The fit has no separate term for one bond within that reach, at 7.88 Å, so its coupling is either missing or taken in by others. The fit misses the energies by 0.02 meV per spin, where those energies span 1.7 meV per spin.", "All of one atom's couplings add up to: Tc +1.28 meV. In such a sum each counts as positive where it favours this order. In the model, parallel spins lie 0.90 meV per spin above this order, with the structure held.", "Cooled in UppASD, the model ends in a spiral or canted state, 0.07 meV per spin below this order. That gain is 10.5% of the cooled state's energy. In that state the Tc–Tc pairs at 5.50 Å that are opposed in this order have a mean cosine of +0.31, and the Tc–Tc pairs at 5.50 Å that are parallel in this order have a mean cosine of +0.31.", "In a classical Monte Carlo (UppASD) the cooled state orders at 2.9 K, against 5.5 K in mean field. Since that state isn't the collinear order that was calculated, neither of its temperatures is given as a value.", "The remaining notes are on the crystal's structure and ground state.", "The magnetic order is undecided, since the lowest states are too close to rank with confidence.", "The gap depends on the order: in r²SCAN and on the same k-points, another state, with a net moment of 1.0 μB per formula unit, has a gap that is 0.14 eV narrower.", "Without a U, the gap in r²SCAN of a compound with moments on an open d shell can be several times too narrow."]}, "run_times": {"this_property": ["r²SCAN single point, 17 runs (spin-polarised): from 7 s (28 atoms, 40 k-points) to 34 s (28 atoms, 36 k-points) on 16 vCPUs, summing to 6.0 min.", "UppASD, classical Heisenberg Monte Carlo temperature scan with the model's ground state (4 spins and 24 couplings per cell, supercells of some thousands of spins): 36 s on 16 vCPUs (Intel Xeon).", "Together these used 1.8 vCPU-hours."]}}